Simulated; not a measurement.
{"formula": "SrCaTi2O6", "space_group": "Pmc2_1", "property": "surface energy and band edges", "of": {"face": "(1 0 0)", "terminations": ["CaO, with O at 1.64 Å beneath it as cut", "O, with Ti at 0.25 Å beneath it as cut"]}, "method": {"name": "r²SCAN on a slab, with HSE06 for the band edges that are marked so", "program": "dft", "known_error": "In our tests on ten faces, ionisation energies were on average 0.4 eV off in HSE06 and 0.8 in r²SCAN, and up to 1.1 and 1.7 too low (MgO), and seven faces' affinities 0.3 and 0.4 eV off on average, and up to 0.9 and 1.2; the surface energy is untested."}, "notes": ["The band edges are the crystal's own, and leave out the face's states in the gap, which either side may hold.", "The cut breaks 19.9 Ca–O (2.50 to 2.63 Å) and 6.6 Ti–O (1.93 Å) bonds per nm², besides 6.6 Ca–O (3.14 Å) contacts, for the two new faces together.", "The slab's two sides differ, so its energy and stress are their means, and any pair of numbers is in the order of the terminations.", "The slab is bare and stoichiometric. A learned potential (PET-OMat) chose its cut and starting positions, from which r²SCAN relaxed it, with its middle held. A reconstruction may have been missed.", "The remaining notes are on the crystal's structure and ground state.", "The gap in r²SCAN is typically 20 to 30% too narrow, by our tests."], "values": {"mean_surface_energy_J_per_m2": 1.24, "ionisation_energy_eV": [4.43, 6.8], "electron_affinity_eV": [1.68, 4.05], "ionisation_energy_hse06_eV": [5.13, 7.44], "electron_affinity_hse06_eV": [1.25, 3.56], "filled_surface_states_above_valence_top_eV": 1.16, "empty_surface_states_below_conduction_bottom_eV": 0.22, "mean_tensile_surface_stress_averaged_over_directions_N_per_m": 0.9, "outer_atoms_move_out_from_slab_middle_A": [{"Ca": -0.25, "O": 0.01}, {"O": -0.15}]}, "structure": {"cell": {"a": 7.712, "b": 5.474, "c": 5.499}, "sites": [["Sr", "2a", 0, 0.2512, 0], ["Ca", "2b", 0.5, 0.2449, 0.0496], ["Ti", "4c", 0.255, 0.2541, 0.5239], ["O", "2a", 0, 0.2049, 0.5101], ["O", "2b", 0.5, 0.3168, 0.4894], ["O", "4c", 0.2286, 0.4738, 0.2286], ["O", "4c", 0.287, 0.0289, 0.783]], "relaxed_in": "r²SCAN", "starting_structure": "a calculated one from the Alexandria database", "slab": {"atoms": 60, "thickness_A": 23.1, "surface_cell": {"a": 5.47, "b": 5.5, "gamma": 90.0}}}, "ground_state": {"method": "r²SCAN", "program": "dft", "energy_above_hull_meV_per_atom": 13, "magnetic_order": "none"}, "notes_on_the_results": {"notes": ["Another cut of this face gives 1.23 J/m², as the mean of its two sides."]}, "run_times": {"this_property": ["The learned potential PET-OMat, first guess at the structure, which DFT may not use (20 atoms): 11 s on 4 vCPUs (Intel Xeon).", "The learned potential PET-OMat, screening and relaxations of candidate slabs, 4 runs (at most 128 atoms): from 80 s (1 face) to 10 min (12 faces) on 16 vCPUs (AMD EPYC), summing to 16 min.", "r²SCAN relaxation in a fixed cell, 10 runs (cell with vacuum): from 24 s (40 atoms, 9 k-points, 6 steps) to 2.7 min (120 atoms, 6 k-points, 9 steps) on 16 vCPUs (Intel Xeon), summing to 11 min.", "r²SCAN single point, 8 runs: from 21 s (20 atoms, 60 k-points) to 63 s (40 atoms, 9 k-points, cell with vacuum) on 4 vCPUs (Intel Xeon), summing to 5.8 min.", "r²SCAN single point, 16 runs: from 21 s (80 atoms, 3 k-points, cell with vacuum) to 3.0 min (60 atoms, 80 k-points, cell with vacuum) on 16 vCPUs (Intel Xeon), summing to 16 min.", "r²SCAN single point with band energies, 5 runs (cell with vacuum): from 57 s (60 atoms, 12 k-points, bands at 22 k-points) to 5.3 min (120 atoms, 8 k-points, bands at 18 k-points) on 16 vCPUs (Intel Xeon), summing to 14 min.", "r²SCAN single point with band energies, 2 runs (20 atoms, bands at 1 k-point): 17 s (32 k-points) and 23 s (54 k-points) on 4 vCPUs (Intel Xeon).", "HSE06 single point with band energies (20 atoms, 54 k-points, bands at 1 k-point): 40 s on 16 vCPUs (Intel Xeon).", "HSE06 single point, 5 runs (cell with vacuum): from 46 s (40 atoms, 6 k-points) to 3.3 min (80 atoms, 3 k-points) on 16 vCPUs (Intel Xeon), summing to 9.6 min.", "Together these used 18 vCPU-hours.", "These runs were for 6 cuts of its faces together."]}}